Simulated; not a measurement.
{"solid": "Mo3Al8", "about": "A crystal that was tested as a rival to conductors in their atomic layer deposition. It may be unstable, or no solid at these temperatures. It was relaxed from a database's structure, with no shaking. No other forms were searched, so this needn't be the lowest or the usual one.", "method": "Plane-wave PAW DFT, with no Hubbard U or spin–orbit coupling. rev-vdW-DF2 made the structures, and the other functionals are single points on those. Each energy had a search for lower electronic states, and is extrapolated to no smearing. optB88-vdW is close kin to rev-vdW-DF2, so their agreement shows little, and RPBE has no dispersion, which leaves layered and molecular crystals strained or unbound. Every functional's thermal terms come from rev-vdW-DF2's harmonic phonons (by phonopy), at a fixed volume, with no electronic, magnetic or configurational entropy. Melting, sublimation and other changes of phase are ignored.", "lab_check": "Against 26 measured enthalpies of formation of silicides and aluminides, the mean absolute error was 0.032 eV an atom (5.9% of the mean size) in rev-vdW-DF2, 0.046 (8.6%) in r²SCAN+rVV10, 0.049 (9.1%) in optB88-vdW and 0.026 (4.8%) in RPBE. In rev-vdW-DF2, 226 differences between them of over 0.1 eV an atom (0.29 on average) were 15% off, and 100% had the right sign. So rev-vdW-DF2 met our pass mark (0.07 eV an atom and 15%, with differences under 50% off and 85% right in sign). Other solids weren't checked.", "formation_in_eV_an_atom": {"from": "solid Mo and solid Al", "static_energy": {"rev-vdW-DF2": -0.319, "r²SCAN+rVV10": -0.367, "optB88-vdW": -0.33, "RPBE": -0.319}, "agreement_on_that": "The methods agree on the sign, and range over 0.05 eV an atom, or 14% of their mean.", "enthalpy_at_298_K": {"rev-vdW-DF2": -0.314, "r²SCAN+rVV10": -0.363, "optB88-vdW": -0.325, "RPBE": -0.315}, "free_energy_at_200_°C": {"rev-vdW-DF2": -0.287, "r²SCAN+rVV10": -0.335, "optB88-vdW": -0.298, "RPBE": -0.287}, "free_energy_at_300_°C": {"rev-vdW-DF2": -0.281, "r²SCAN+rVV10": -0.329, "optB88-vdW": -0.292, "RPBE": -0.281}, "free_energy_at_400_°C": {"rev-vdW-DF2": -0.275, "r²SCAN+rVV10": -0.323, "optB88-vdW": -0.286, "RPBE": -0.275}}, "in_rev-vdW-DF2": {"space_group": "C2/m (12)", "volume_in_Å³_an_atom": 15.07, "shortest_distances_in_Å": {"Al–Al": 2.655, "Al–Mo": 2.552, "Mo–Mo": 3.355}, "structure": {"cell": {"a_Å": 4.953, "b_Å": 4.953, "c_Å": 10.058, "alpha": 99.938, "beta": 99.938, "gamma": 43.159}, "fractional_positions": "Al 0.2723 0.2723 0.9099; Al 0.7277 0.7277 0.0901; Al 0.4603 0.4603 0.1791; Al 0.5397 0.5397 0.8209; Al 0.1865 0.1865 0.2780; Al 0.8135 0.8135 0.7220; Al 0.3684 0.3684 0.5416; Al 0.6316 0.6316 0.4584; Mo 0.0000 0.0000 0.0000; Mo 0.0945 0.0945 0.6595; Mo 0.9055 0.9055 0.3405"}, "phonons": {"atoms_in_the_supercell": 55, "highest_in_cm⁻¹_with_no_LO–TO_splitting": 421, "zero_point_energy_in_eV_an_atom": 0.048, "entropy_at_298_K_in_J/K_a_mole_of_formula_units": 249.4}}, "run_times": ["rev-vdW-DF2 relaxation of a crystal (11 atoms): 21 s on 16 vCPUs (AMD EPYC).", "rev-vdW-DF2 single point, with a search for lower electronic states (11 atoms): 33 s on 16 vCPUs (AMD EPYC).", "r²SCAN+rVV10 single point, with a search for lower electronic states (11 atoms): 48 s on 16 vCPUs (AMD EPYC).", "optB88-vdW single point, with a search for lower electronic states (11 atoms): 38 s on 16 vCPUs (AMD EPYC).", "RPBE single point, with a search for lower electronic states (11 atoms): 32 s on 16 vCPUs (AMD EPYC).", "rev-vdW-DF2 forces for phonopy's finite displacements, in the DFT code (55 atoms): 175 s on 16 vCPUs (AMD EPYC)."]}